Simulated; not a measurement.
{"formula": "Na3Er2SbTe6", "space_group": "C2/m", "property": "orbital make-up of the electronic states", "method": {"name": "r²SCAN+rVV10, with Löwdin's projections of the states", "program": "our DFT code", "known_error": "In our tests on 61 crystals, our DFT code and VASP agreed within 0.05 eV on a centre and 1 point on a share nine times in ten, but another choice of orbitals often changes a share by 10 to 60% of itself, and typically moves a centre by 0.1 eV, or by 0.3 for an early metal's d and 0.7 for a metal's p."}, "notes": ["Our DFT code projects the states on free atoms' orbitals, made orthogonal by Löwdin's method, and our own script averages over energy, so counts and shares are approximate.", "A shell's centre is the mean energy of the middle 80% of its filled states, over all its element's atoms, and its marks are the means around their 10% and 90% points. Its count includes its share of the bonds, so a formally empty shell has one too.", "Energies are from the valence-band top, and states are counted down to −17 eV. A shell may have gaps between its marks, so its centre is a mean and needn't be a level. Weight in a distant band can pull a mark far out, and the centre too.", "The shares of the highest filled and the lowest empty state are means over any states that are degenerate with them. Those within 0.3 eV can differ, since a flatter band nearby can outweigh that state.", "The rest of the states lies in shells that aren't named, such as most elements' outer s, or in no orbital, as between the atoms. Most metals' empty p shells aren't projected on, so their neighbours' counts and shares take in part of that weight.", "The d shell of Er is wide enough to take in part of the neighbours' states, so its weight in the filled states can be too high.", "These states are calculated without spin–orbit coupling, which would split Sb 5p and Te 5p.", "The remaining notes are on the crystal's structure and ground state.", "Er is calculated as trivalent, with its 4f electrons held in the core, so their moment and levels are left out. Its PAW file is pslibrary's, regenerated with an added f projector that was set by agreement with VASP.", "The gap in r²SCAN+rVV10 is usually too narrow, but the 4f levels that are left out, above all Pr's and Tb's, can really lie inside a wide gap, and make the real one narrower still.", "With spin–orbit coupling a gap in r²SCAN+rVV10 is usually too narrow, so it needn't be nearer the real one than the gap without.", "The ground state's values with spin–orbit coupling are our DFT code's without it, plus the changes that VASP finds in r²SCAN, since our DFT code can't add it with our PAW files that hold 4f electrons in the core."], "caution": "The crystal's structure or ground state is in some doubt; see the notes after the results.", "values": {"filled_shells": {"Er 5d": {"electrons_per_atom": 1.9, "centre_eV": null, "lower_mark_eV": null, "upper_mark_eV": -0.9}, "Sb 5s": {"electrons_per_atom": 2.0, "centre_eV": -8.26, "lower_mark_eV": -11.6, "upper_mark_eV": -0.7}, "Sb 5p": {"electrons_per_atom": 2.5, "centre_eV": null, "lower_mark_eV": null, "upper_mark_eV": -1.8}, "Te 5s": {"electrons_per_atom": 1.8, "centre_eV": -10.38, "lower_mark_eV": -11.1, "upper_mark_eV": -8.6}, "Te 5p": {"electrons_per_atom": 4.8, "centre_eV": -1.83, "lower_mark_eV": -3.5, "upper_mark_eV": -0.6}}, "shares_within_0.3_eV_of_the_valence_band_top_percent": {"Te 5p": 78, "Sb 5s": 11, "Er 5d": 7, "Sb 5p": 1, "the rest": 2}, "shares_within_0.3_eV_of_the_conduction_band_bottom_percent": {"Er 5d": 40, "Sb 5p": 30, "Te 5p": 14, "Te 5s": 2, "the rest": 13}, "shares_of_the_highest_filled_state_percent": {"Te 5p": 78, "Sb 5s": 13, "Er 5d": 8, "the rest": 2}, "shares_of_the_lowest_empty_state_percent": {"Er 5d": 40, "Sb 5p": 26, "Te 5p": 13, "Te 5s": 3, "the rest": 18}}, "structure": {"cell": {"a": 7.586, "b": 13.136, "c": 7.827, "beta": 108.83}, "sites": [["Na", "2a", 0, 0, 0], ["Na", "4g", 0, 0.3371, 0], ["Er", "4h", 0, 0.1671, 0.5], ["Sb", "2d", 0, 0.5, 0.5], ["Te", "4i", 0.2429, 0, 0.7312], ["Te", "8j", 0.2446, 0.3332, 0.7329]], "relaxed_in": "r²SCAN+rVV10", "starting_structure": "a calculated one from the Alexandria database"}, "ground_state": {"method": "r²SCAN+rVV10", "program": "our DFT code", "energy_above_hull_meV_per_atom": 4, "magnetic_order_without_4f_moments": "none"}, "notes_on_the_results": {"notes": ["Part of Er 5d lies far down, among the s bands, which pull its lower mark down to −9.5 eV, and can pull its centre too, which comes out at −2.65 eV, so neither is given as a value.", "Part of Sb 5p lies far down, among the s bands, which pull its lower mark down to −9.1 eV, and can pull its centre too, which comes out at −3.76 eV, so neither is given as a value.", "The remaining notes are on the crystal's structure and ground state.", "The ground state's band edges weren't searched for again with spin–orbit coupling, so its gap with that may be too wide."]}, "run_times": {"this_property": ["Our DFT code, r²SCAN+rVV10 single point with density of states (12 atoms, 4×4×4 k-mesh, 648-point k-mesh for the density of states): 81 s on 16 vCPUs (Intel Xeon)."]}}